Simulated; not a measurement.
{"formula": "TiV3N4", "space_group": "Pm-3m", "property": "altermagnetism and spin splitting", "method": {"name": "r²SCAN", "program": "dft", "known_error": "Its classing of a given order agreed with a second analysis for all 137 antiferromagnets in our tests, so it is as sure as the calculated order and structure."}, "notes": ["In the calculated order, spins are opposed in half of the V–V pairs at 2.96 Å and in all at 4.18 Å. The real crystal's pattern can be another.", "The remaining notes are on the crystal's structure and ground state.", "r²SCAN can give a metal moments that are too large, or that the real one lacks, and can choose the wrong order."], "caution": "The crystal's structure or ground state is in some doubt; see the notes after the results.", "values": {"is_altermagnet": false, "largest_spin_moment_within_a_sphere_μB": 1.34}, "structure": {"cell": {"a": 4.18}, "sites": [["Ti", "1a", 0, 0, 0], ["V", "3c", 0, 0.5, 0.5], ["N", "1b", 0.5, 0.5, 0.5], ["N", "3d", 0.5, 0, 0]], "relaxed_in": "r²SCAN", "starting_structure": "an ordered model of a disordered alloy, made by putting other elements into a structure from the Materials Project or the Crystallography Open Database and relaxing it with the learned potential PET-OMat"}, "ground_state": {"method": "r²SCAN", "program": "dft", "energy_above_hull_meV_per_atom": 70, "magnetic_order": "antiferromagnetic"}, "notes_on_the_results": {"notes": ["It isn't an altermagnet, since a translation takes one spin's atoms to the other's, which makes the two spins' bands the same at every k-point. None of the orders that were searched is one.", "The remaining notes are on the crystal's structure and ground state.", "In its magnetic order, a distortion strains the crystal by up to 0.5%, which is averaged out in the structure that is given."]}}